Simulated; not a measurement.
{"formula": "VRh", "space_group": "P4/mmm", "property": "lattice thermal conductivity", "of": {"temperature_K": 300}, "method": {"name": "harmonic phonons by finite displacements in r²SCAN", "program": "Our DFT code for the forces and phonopy 4.13 for the interpolation, with our own scripts for the force constants and sums", "known_error": "In our tests of r²SCAN, 11 of 136 crystals with a measured structure had an imaginary mode, and in 7 crystals whose lowest mode was at 20i to 73i cm⁻¹, VASP's lay within 9 cm⁻¹ of it."}, "notes": ["The electrons are smeared by 0.15 eV, which weakens any anomaly that comes from the Fermi surface.", "In a metal an imaginary mode can depend on the functional: in our test on a compound without moments, one of about 70i cm⁻¹ in r²SCAN was a real 75 in PBEsol.", "The k-points can move a metal's low modes far: in our tests a denser mesh raised one by half in one metal, and made a large imaginary one real in another.", "Wavevectors q are in the reciprocal axes of the conventional cell.", "The remaining notes are on the crystal's structure and ground state.", "A real form can lie above another if it is made at high pressure or temperature. DFT can also misrank two forms, as r²SCAN puts rutile above anatase, and hcp Co above bcc."], "caution": "Some of these results are doubtful; see the notes after them.", "structure": {"cell": {"a": 2.718, "c": 3.628}, "sites": [["V", "1a", 0, 0, 0], ["Rh", "1d", 0.5, 0.5, 0.5]], "relaxed_in": "r²SCAN", "starting_structure": "a measured one from the Crystallography Open Database"}, "values": {"conductivity_W_per_m_K": null}, "ground_state": {"method": "r²SCAN", "program": "our DFT code", "energy_above_hull_meV_per_atom": 43, "magnetic_order": "none"}, "notes_on_the_results": {"notes": ["No conductivity was calculated, since the Boltzmann equation needs every phonon to be real.", "The imaginary modes weren't calculated again with more k-points, although too few can make one where the bands are steep.", "There are imaginary modes at 2 of the 10 wavevectors that were calculated. The lowest calculated mode is 101i cm⁻¹ at q = (1/4, 1/4, 1/2). It has 62% of its kinetic energy on V and 38% on Rh. V moves furthest. So the crystal, as calculated, would distort at 0 K, unless zero-point motion prevents it. Heat can make such a structure stable, which harmonic phonons can't show.", "The remaining notes are on the crystal's structure and ground state.", "The crystal lies 43 meV per atom above another structure of this formula, one from the Materials Project in space group Cmmm."]}, "run_times": {"this_property": ["Our DFT code, r²SCAN single point (2 atoms, 9,600 k-points): 16 s on 4 vCPUs (AMD EPYC).", "Our DFT code, r²SCAN single point, 16 runs: from 15 s (2 atoms, 9,600 k-points) to 98 s (8 atoms, 2,400 k-points) on 16 vCPUs (AMD EPYC), summing to 11 min.", "phonopy, phonon spectrum and thermal properties from given force constants (2 atoms): 1 s on 4 vCPUs (AMD EPYC).", "phonopy, phonon density of states from given force constants (2 atoms): 1 s on 4 vCPUs (AMD EPYC).", "Together these used 3.0 vCPU-hours."]}}